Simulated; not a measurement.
{"material": "amorphous SiO₂/largely crystalline HfO₂ with an oxide layer of 75% Hg and 25% Ta", "family": "dipole layers between amorphous silica and largely crystalline hafnia", "design": {"dopant": "Hg", "codopant": "Ta", "share": 25}, "added_cations_1e14_per_cm2": {"Hg": 5.44, "Ta": 1.81}, "method": "Learned potentials made this structure. NEP89 quenched the two films, and PET-MAD relaxed them, and then, with every mass set to 25 u, melted the middle of the stack at 5000 K, held it at 3200 K for 4.5 ps, cooled it to 1400 K in 9 ps and then to 100 K, and relaxed it. r²SCAN at 500 eV (PAW, Γ point, dipole correction) then relaxed it for up to 12 steps, towards 0.12 eV/Å. Atoms tagged 0 stayed where the potentials put them, and those tagged 2 moved as one body. The undoped stacks' and crystalline oxides' values were calculated beforehand in the DFT code, with the same PAW files. A threshold shift is the vacuum step of a blank, which is the same stack with a layer of HfO₂, less this stack's.", "check_against_measurements": "This method missed its check: for six elements, differences between mean shifts were 0.32 V off, where 0.25 was allowed and predicting no change gives 0.44. That supports a large change's direction, and not its size. The other quantities are unchecked. No measured shift was compared for Hg.", "limits": "There is no silicon channel, gate metal or fixed charge, and the layer was put at the interface by hand. The potentials have no explicit long-range electrostatics. PET-MAD's energies favour large dipoles more than r²SCAN's do, so it probably exaggerates differences between layers. The slab's free faces can set its gap. The melt's height is fixed by an assumed volume for each oxide, which the added thickness mostly repeats.", "note": "This is one small glass. Its step scatters from glass to glass by 0.6 to 1.2 V, depending on the layer, so only the mean of many is a prediction. A state's shares are as the DFT code divides it among the atoms, and another division would give other shares.", "zero_of_the_shifts": "The blank only adds HfO₂ to HfO₂, which should shift nothing, yet its vacuum step lies 0.26 ± 0.05 V from that of the stack with no layer, for an unknown cause. So the zero of these shifts is unsure by about that much, and those from the blank were mostly more negative than the measured ones.", "r2SCAN": {"vacuum_step_hafnia_less_silica_eV": -0.738, "slab_gap_eV": 2.032, "highest_filled_state_shares": {"O": 0.86, "Si": 0.0, "Hf": 0.01, "Hg": 0.13, "Ta": 0.01}, "lowest_empty_state_shares": {"O": 0.35, "Si": 0.0, "Hf": 0.03, "Hg": 0.62, "Ta": 0.0}, "threshold_shift_V": -0.316, "largest_force_left_eV_per_angstrom": 0.084, "dopants": {"Hg": {"effective_coordination_number": 1.78, "oxygen_bond_angstrom": 2.078, "share_of_its_oxygens_on_Si": 0.0, "share_of_its_oxygens_on_Hf": 0.7}, "Ta": {"effective_coordination_number": 5.21, "oxygen_bond_angstrom": 1.951, "share_of_its_oxygens_on_Si": 0.0, "share_of_its_oxygens_on_Hf": 0.73}}, "Si_O_Si_bridges": 48, "oxygens_on_one_Si": 0, "O_O_bonds": 1}, "structure_from_the_learned_potentials": {"cell_angstrom": [10.5, 10.5, 29.0], "elements": "O Si O O O Si Si Si Si O O Si O O Si O O Si O O O Si O O O O O Si Si Si O O O O O Si O Si O Si O O O Si Si O O O Si Si O O Si O Si O O O O O O Si O O Si O O O O O O Si Hf O O Hf O Hf O Hf O O Hf O Hf O O O O O Hf Hf Hf O O Hf O O O Hf O Hf O Hf O O O O Hf Hf Hf Hf O Hf O O O Hf O O O O O Hf O Hf O O O O Hf O O O O Hf O O O O O Hf O O Hg O Hg O O Ta O O O O Hg Ta Hg O O Hg Hg O O", "tags": "0001011010000111101011011110001101000101110000011001111010000110010101112222112111222211111122212211222211112211122221122121221111122111212222111111111111111111111", "positions_angstrom": [[9.705, 2.914, 5.116], [5.353, 4.503, 6.527], [2.316, 9.972, 5.641], [6.179, 3.678, 10.407], [0.91, 6.389, 7.457], [9.225, 6.231, 11.624], [5.248, 10.437, 11.581], [0.956, 6.766, 5.857], [1.612, 7.051, 11.472], [6.154, 0.969, 7.722], [7.594, 1.298, 5.554], [10.492, 2.656, 8.266], [0.578, 3.699, 7.171], [7.675, 8.614, 10.143], [4.932, 2.691, 10.677], [1.537, 7.26, 9.862], [2.205, 10.106, 10.039], [9.18, 1.547, 5.893], [5.292, 10.144, 9.976], [6.654, 5.392, 6.148], [1.1, 3.606, 11.486], [2.27, 9.912, 11.655], [1.204, 1.643, 8.644], [0.978, 0.185, 12.282], [8.101, 7.232, 12.297], [5.553, 1.591, 11.773], [9.169, 4.617, 11.863], [7.882, 5.614, 7.153], [3.874, 9.891, 6.177], [2.011, 6.292, 8.642], [0.158, 6.78, 12.122], [6.418, 6.279, 9.795], [5.508, 2.968, 6.01], [2.56, 5.785, 11.789], [10.183, 0.298, 5.543], [0.75, 9.684, 6.106], [4.953, 0.424, 5.475], [7.754, 7.176, 9.423], [9.308, 1.839, 7.491], [2.391, 4.406, 10.949], [10.157, 0.049, 10.01], [3.692, 3.523, 11.221], [0.666, 5.363, 5.034], [6.073, 1.426, 6.157], [3.725, 6.947, 6.34], [9.153, 5.271, 6.308], [5.13, 4.514, 8.148], [2.218, 4.834, 9.367], [10.021, 3.382, 11.204], [10.303, 4.247, 5.85], [4.221, 5.457, 5.882], [9.872, 3.333, 9.59], [0.988, 0.086, 9.066], [8.891, 9.871, 12.174], [6.322, 4.754, 9.228], [3.804, 10.355, 7.741], [9.557, 1.948, 11.817], [2.442, 7.147, 5.404], [4.506, 8.368, 6.102], [0.769, 9.697, 7.739], [0.193, 8.203, 5.64], [7.752, 8.772, 11.788], [6.302, 9.389, 12.209], [7.91, 7.113, 7.803], [4.909, 0.551, 8.691], [2.205, 8.375, 12.135], [7.689, 4.542, 8.374], [4.388, 1.927, 9.369], [3.37, 6.848, 7.936], [3.737, 10.362, 12.174], [9.08, 6.444, 10.023], [10.0, 0.398, 11.592], [0.874, 6.552, 23.527], [0.866, 2.549, 21.959], [0.874, 5.075, 22.143], [4.372, 1.298, 23.54], [9.473, 3.741, 20.278], [0.999, 7.656, 19.877], [2.624, 5.401, 23.959], [0.909, 2.46, 19.811], [5.895, 2.727, 15.949], [7.597, 5.822, 19.129], [6.122, 3.961, 22.433], [6.124, 0.149, 23.966], [0.87, 1.294, 23.539], [7.87, 10.328, 22.145], [6.068, 1.167, 20.117], [7.792, 0.735, 18.31], [2.641, 9.038, 20.336], [5.837, 0.509, 14.307], [7.729, 3.54, 15.666], [4.275, 2.386, 19.835], [7.873, 6.55, 23.53], [4.369, 7.798, 21.952], [0.872, 10.33, 22.138], [7.728, 10.383, 15.677], [2.621, 2.591, 23.914], [7.867, 2.551, 21.954], [1.558, 2.925, 15.31], [9.661, 10.229, 18.541], [6.125, 7.841, 23.907], [7.872, 1.299, 23.538], [4.373, 10.326, 22.151], [2.622, 3.959, 22.438], [0.687, 3.794, 18.339], [4.364, 3.625, 18.151], [2.629, 3.595, 20.38], [9.506, 4.528, 16.256], [6.122, 9.212, 22.435], [9.621, 9.215, 22.424], [6.006, 10.172, 18.636], [6.115, 4.709, 18.298], [4.317, 0.883, 18.331], [4.373, 6.545, 23.535], [2.616, 7.844, 23.905], [9.615, 2.595, 23.916], [7.868, 7.8, 21.945], [9.481, 4.755, 18.47], [2.57, 6.523, 19.568], [9.623, 5.406, 23.957], [4.372, 5.074, 22.144], [8.136, 8.725, 18.224], [9.623, 7.846, 23.895], [4.201, 7.623, 19.851], [4.369, 2.547, 21.954], [2.621, 9.212, 22.43], [9.635, 5.958, 16.525], [2.592, 1.142, 20.014], [8.336, 1.741, 15.168], [6.167, 8.677, 20.171], [8.094, 7.612, 19.793], [9.624, 0.151, 23.955], [6.122, 5.399, 23.958], [9.67, 8.95, 20.317], [1.002, 8.943, 18.359], [7.826, 2.203, 19.811], [2.618, 0.149, 23.958], [5.102, 6.448, 18.439], [7.872, 5.078, 22.142], [0.874, 7.8, 21.941], [6.119, 2.592, 23.909], [9.62, 3.963, 22.439], [6.073, 3.737, 20.184], [6.715, 5.327, 16.391], [4.166, 0.068, 15.445], [0.922, 0.956, 18.31], [3.594, 6.512, 16.956], [6.141, 9.843, 16.701], [4.128, 8.932, 18.369], [2.576, 10.31, 18.523], [9.612, 1.223, 19.991], [9.636, 10.307, 16.479], [7.89, 8.736, 14.633], [6.983, 3.77, 13.829], [3.006, 3.191, 16.646], [5.617, 2.454, 14.081], [0.391, 1.367, 15.818], [3.973, 3.039, 13.94], [9.956, 6.507, 19.408], [1.22, 6.284, 16.155], [7.281, 7.1, 15.574], [7.839, 3.426, 18.055], [2.551, 10.317, 16.583]]}, "structure_after_r2SCAN": {"cell_angstrom": [10.5, 10.5, 29.0], "elements": "O Si O O O Si Si Si Si O O Si O O Si O O Si O O O Si O O O O O Si Si Si O O O O O Si O Si O Si O O O Si Si O O O Si Si O O Si O Si O O O O O O Si O O Si O O O O O O Si Hf O O Hf O Hf O Hf O O Hf O Hf O O O O O Hf Hf Hf O O Hf O O O Hf O Hf O Hf O O O O Hf Hf Hf Hf O Hf O O O Hf O O O O O Hf O Hf O O O O Hf O O O O Hf O O O O O Hf O O Hg O Hg O O Ta O O O O Hg Ta Hg O O Hg Hg O O", "tags": "0001011010000111101011011110001101000101110000011001111010000110010101112222112111222211111122212211222211112211122221122121221111122111212222111111111111111111111", "positions_angstrom": [[9.705, 2.914, 5.116], [5.353, 4.503, 6.527], [2.316, 9.972, 5.641], [6.193, 3.653, 10.394], [0.91, 6.389, 7.457], [9.214, 6.225, 11.628], [5.239, 10.437, 11.579], [0.956, 6.766, 5.857], [1.604, 7.045, 11.468], [6.154, 0.969, 7.722], [7.594, 1.298, 5.554], [10.492, 2.656, 8.266], [0.578, 3.699, 7.171], [7.668, 8.607, 10.146], [4.936, 2.684, 10.678], [1.529, 7.257, 9.858], [2.191, 10.09, 10.026], [9.18, 1.547, 5.893], [5.299, 10.143, 9.97], [6.654, 5.392, 6.148], [1.101, 3.603, 11.473], [2.259, 9.902, 11.642], [1.204, 1.643, 8.644], [0.971, 0.176, 12.269], [8.098, 7.233, 12.3], [5.529, 1.584, 11.775], [9.163, 4.61, 11.862], [7.882, 5.614, 7.153], [3.874, 9.891, 6.177], [2.011, 6.292, 8.642], [0.151, 6.768, 12.112], [6.416, 6.268, 9.795], [5.508, 2.968, 6.01], [2.559, 5.786, 11.782], [10.183, 0.298, 5.543], [0.75, 9.684, 6.106], [4.953, 0.424, 5.475], [7.75, 7.171, 9.424], [9.308, 1.839, 7.491], [2.393, 4.406, 10.946], [10.144, 0.052, 10.003], [3.711, 3.548, 11.193], [0.666, 5.363, 5.034], [6.073, 1.426, 6.157], [3.725, 6.947, 6.34], [9.153, 5.271, 6.308], [5.13, 4.514, 8.148], [2.212, 4.835, 9.362], [10.019, 3.379, 11.206], [10.303, 4.247, 5.85], [4.221, 5.457, 5.882], [9.871, 3.335, 9.588], [0.977, 0.087, 9.066], [8.892, 9.861, 12.172], [6.323, 4.743, 9.231], [3.804, 10.355, 7.741], [9.558, 1.943, 11.814], [2.442, 7.147, 5.404], [4.506, 8.368, 6.102], [0.769, 9.697, 7.739], [0.193, 8.203, 5.64], [7.744, 8.77, 11.792], [6.304, 9.405, 12.208], [7.91, 7.113, 7.803], [4.909, 0.551, 8.691], [2.19, 8.37, 12.132], [7.689, 4.542, 8.374], [4.382, 1.921, 9.37], [3.37, 6.848, 7.936], [3.724, 10.352, 12.139], [9.07, 6.435, 10.027], [9.994, 0.394, 11.59], [0.577, 6.421, 23.56], [0.569, 2.418, 21.992], [0.577, 4.944, 22.176], [4.075, 1.167, 23.572], [9.183, 3.621, 20.305], [0.699, 7.551, 19.907], [2.327, 5.27, 23.992], [0.609, 2.35, 19.842], [5.61, 2.72, 15.991], [7.308, 5.71, 19.161], [5.825, 3.83, 22.466], [5.827, 0.018, 23.999], [0.574, 1.163, 23.572], [7.573, 10.197, 22.178], [5.793, 1.038, 20.145], [7.493, 0.639, 18.286], [2.343, 8.933, 20.362], [5.559, 0.44, 14.347], [7.472, 3.49, 15.696], [3.989, 2.279, 19.862], [7.576, 6.419, 23.563], [4.072, 7.667, 21.985], [0.575, 10.199, 22.171], [7.438, 10.314, 15.779], [2.324, 2.46, 23.946], [7.57, 2.42, 21.986], [1.286, 2.81, 15.34], [9.37, 10.119, 18.58], [5.828, 7.71, 23.94], [7.575, 1.168, 23.57], [4.076, 10.195, 22.183], [2.325, 3.828, 22.47], [0.383, 3.672, 18.362], [4.075, 3.517, 18.183], [2.333, 3.47, 20.404], [9.236, 4.507, 16.271], [5.825, 9.082, 22.468], [9.324, 9.084, 22.456], [5.706, 10.052, 18.665], [5.828, 4.605, 18.307], [4.03, 0.773, 18.376], [4.076, 6.414, 23.567], [2.319, 7.712, 23.937], [9.318, 2.464, 23.948], [7.571, 7.67, 21.978], [9.194, 4.656, 18.51], [2.268, 6.425, 19.6], [9.326, 5.275, 23.99], [4.075, 4.943, 22.177], [7.827, 8.624, 18.248], [9.326, 7.715, 23.927], [3.9, 7.51, 19.89], [4.072, 2.416, 21.987], [2.324, 9.081, 22.462], [9.354, 5.922, 16.621], [2.306, 1.023, 20.046], [8.001, 1.665, 15.216], [5.87, 8.56, 20.204], [7.792, 7.501, 19.82], [9.327, 0.02, 23.988], [5.826, 5.268, 23.991], [9.371, 8.838, 20.34], [0.705, 8.832, 18.379], [7.525, 2.094, 19.826], [2.321, 0.018, 23.991], [4.82, 6.329, 18.514], [7.575, 4.947, 22.175], [0.578, 7.669, 21.974], [5.822, 2.461, 23.941], [9.324, 3.832, 22.471], [5.788, 3.615, 20.199], [6.451, 5.274, 16.419], [3.876, 0.007, 15.473], [0.622, 0.845, 18.358], [3.326, 6.479, 16.984], [5.814, 9.736, 16.726], [3.831, 8.81, 18.392], [2.283, 10.204, 18.562], [9.297, 1.1, 20.022], [9.376, 10.226, 16.512], [7.649, 8.694, 14.693], [6.742, 3.709, 13.855], [2.69, 3.111, 16.709], [5.376, 2.383, 14.131], [0.138, 1.254, 15.854], [3.741, 2.933, 13.859], [9.659, 6.398, 19.456], [0.921, 6.294, 16.221], [7.041, 7.038, 15.606], [7.561, 3.331, 18.064], [2.273, 10.246, 16.622]]}, "run_times": ["melt and quench of 2 cells with the learned potential PET-MAD, 64 runs (163 atoms): 2,090 to 4,747 s each on 4 vCPUs (AMD EPYC, Intel Xeon).", "r²SCAN relaxation, 121 runs (163 atoms): 178 to 1,068 s each on 16 vCPUs (AMD EPYC, Intel Xeon).", "HSE06 single point, 3 runs (163 atoms): 569 to 988 s each on 16 vCPUs (AMD EPYC, Intel Xeon)."]}